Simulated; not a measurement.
{"formula": "Rh5Cu2SiB2", "space_group": "P4/mbm", "property": "optical response and colour of a metal", "method": {"name": "r²SCAN", "program": "dft", "known_error": "In our tests on 21 metals, its reflectance near 633 nm missed the measured one by 4 percentage points in the median, but by 19 to 28 in copper, TiN and AuAl₂, and in an earlier test by 38 in VN."}, "notes": ["The spectrum is that of independent particles, without local fields or spin–orbit coupling. The free electrons' damping isn't calculated, but taken as 0.1 eV. The transitions between bands are smeared by 0.1 eV, and their lifetimes, which would smooth peaks and dips, are left out.", "A reflectance is a flat surface's at normal incidence, and the colour is that of its mirror reflection in daylight. They and ε are means over polarisations. The film is free-standing and has that mean ε, and the sunlight is AM1.5G. The sphere is far smaller than the wavelength, and a value for a range is a mean over photon energy.", "r²SCAN puts the filled d bands of Cu too high, so any transitions from them begin too low, in a true metal by some tenths of an eV.", "The lowest plasmon is taken as the first energy at which ε₁ rises through zero with an ε₂ under 2, or under 5 if that zero is sharp. The strongest peak of energy loss can lie far higher. Over 8 eV ε₁ often grazes zero, so the plasmon can be many eV wide, and another zero could have counted. Its energy hasn't been tested against measurement."], "structure": {"cell": {"a": 9.179, "c": 2.812}, "sites": [["Rh", "2c", 0, 0.5, 0.5], ["Rh", "8j", 0.0708, 0.2078, 0.5], ["Cu", "4g", 0.1762, 0.6762, 0], ["Si", "2a", 0, 0, 0], ["B", "4g", 0.3721, 0.8721, 0]], "relaxed_in": "r²SCAN", "starting_structure": "a calculated one from the Alexandria database"}, "values": {"unscreened_plasma_energy_of_free_electrons_eV": 4.02, "least_unscreened_plasma_energy_over_polarisations_eV": 2.71, "polarisation_of_plasmon_and_onset": "along c", "lowest_plasmon_eV": 21.65, "interband_onset_eV": null, "reflectance_percent": {"450 nm": 48, "550 nm": 49, "633 nm": 50, "650 nm": 50}, "permittivity_at_633_nm": {"ε1": 1.4, "ε2": 17}, "interband_ε2": {"0.5 eV": 87, "0.75 eV": 55, "1 eV": 29, "1.25 eV": 21, "1.5 eV": 18, "2 eV": 17, "3 eV": 13, "5 eV": 7.7}, "colour_CIELAB": {"L*": 75, "a*": 1, "b*": 1, "C*": 1}, "sunlight_absorbed_by_an_opaque_piece_percent": 42, "daylight_through_a_10_nm_film_percent": 27, "width_of_hyperbolic_range_eV": 0.0, "absorption_of_a_small_sphere_in_water_um2_per_um3": {"400 to 700 nm": 16, "700 to 1350 nm": 6.6}, "mean_interband_ε2_from_800_to_2500_nm": 38}, "ground_state": {"method": "r²SCAN", "program": "dft", "energy_above_hull_meV_per_atom": 28, "magnetic_order": "none"}, "notes_on_the_results": {"notes": ["The free electrons' plasma energy is 4.02 eV (2.7 across c and 5.8 along c). The plasmon is given for light polarised along c, where the crystal conducts best. That polarisation's ε₁ first rises through zero at 2.10 eV, but with an ε₂ of 13 that is too damped to count as a plasmon. The lowest zero that is sharp, or has little loss, is the plasmon at 21.65 eV.", "Up to 8 eV, the mean ε₂ of the transitions between bands has a local peak of 7.8 at 7.3 eV. For light polarised along c, the ε₂ of the transitions between bands is already over 1 at 0.3 eV, the lowest energy that is looked at, so no onset is given. A clear window, in which it stays under 1 just above the plasmon, is looked for only where the plasmon lies under 5 eV.", "At 633 nm, by axis, ε is 2.7 + 19i across c and −1.2 + 13i along c.", "The absorption of a small sphere of it in water has no strong, clear peak between 0.5 and 5 eV, but rises to 56 μm² per μm³ by 5 eV. The sphere's plasmon needs ε₁ near −3.5 and a small ε₂.", "From 2.58 eV to 3.98 eV, ε₁ is negative for one polarisation and positive for another, and that is the widest of several such stretches. But to count as hyperbolic it has to be larger in size than ε₂ in both, and no such range is 0.05 eV wide. Within that stretch it comes nearest at 3.17 eV, where ε is −2.1 + 12i across c and 1.9 + 10i along c."]}, "run_times": {"this_property": ["r²SCAN single point with independent-particle optics (20 atoms, 256 k-points, 263 bands, k·p interpolation between the k-points): 5.0 min on 4 vCPUs (Intel Xeon)."]}}